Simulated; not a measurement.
{"formula": "TaMnSi", "space_group": "P-62m", "property": "magnetic ground state among collinear orders", "method": {"name": "r²SCAN", "program": "dft", "known_error": "On metals of V to Ni other than oxides and halides in our tests, it told rightly whether a magnet has a net moment or is an antiferromagnet in 82 of 96, made strong magnets' net moments 14% too large on average, and gave moments to 13 of 22 that have no magnetic order. Its competing phases and elements may have used one too. Put on one zero, their energies agreed within 0.13 meV per atom in nine of ten, but about one magnetic run in fifty ended in another state."}, "notes": ["The moments are spins alone, and a site's is that within a sphere whose radius is about 0.4 of its atom's shortest bond.", "A label such as Si1 counts that element's sites, in the structure's order.", "The values with spin–orbit coupling rest on a further run, with no atom moved and the spins started along c. All the others leave it out.", "A real form can lie above another if it is made at high pressure or temperature. DFT can also misrank two forms, as r²SCAN puts rutile above anatase, and hcp Co above bcc.", "r²SCAN can give a metal moments that are too large, or that the real one lacks, and can choose the wrong order."], "caution": "Some of these results are doubtful; see the notes after them.", "values": {"magnetic_order": "antiferromagnetic", "kind_of_order_is_decided_in_this_method": true, "net_moment_μB_per_formula_unit": 0.0, "site_moments_μB": {"Ta": [0.06, -0.06, 0.0], "Mn": [2.55, -2.55], "Si1": [0.04, -0.04]}, "with_spin_orbit": {"sizes_of_spin_moments_μB": {"Mn": 2.55}}, "without_it_on_the_same_k_points": {"sizes_of_spin_moments_μB": {"Mn": 2.56}}, "list_of_orders": [{"order": "the ground state's order (spins opposed in 2/3 of the Mn–Mn pairs at 2.75 Å, none at 3.62 Å, 2/3 at 4.26 Å and 2/3 at 6.41 Å)", "energy_meV_per_magnetic_atom": -118}, {"order": "spins opposed in 2/3 of the Mn–Mn pairs at 2.75 Å, none at 3.62 Å, 2/3 at 4.26 Å and none at 6.41 Å", "energy_meV_per_magnetic_atom": -110}, {"order": "spins opposed in 2/3 of the Mn–Mn pairs at 2.75 Å, none at 3.62 Å, 1/3 at 4.26 Å and 2/3 at 6.41 Å", "energy_meV_per_magnetic_atom": -99}, {"order": "spins opposed in none of the Mn–Mn pairs at 2.75 Å, none at 3.62 Å, 2/3 at 4.26 Å and 2/3 at 6.41 Å", "energy_meV_per_magnetic_atom": -71}, {"order": "parallel spins", "energy_meV_per_magnetic_atom": 0}]}, "structure": {"cell": {"a": 6.442, "c": 3.516}, "sites": [["Ta", "3f", 0.4114, 0, 0], ["Mn", "3g", 0.7502, 0, 0.5], ["Si", "1a", 0, 0, 0], ["Si", "2d", "1/3", "2/3", 0.5]], "relaxed_in": "r²SCAN", "starting_structure": "a calculated one from the Materials Project"}, "ground_state": {"method": "r²SCAN", "program": "dft", "energy_above_hull_meV_per_atom": 24}, "notes_on_the_results": {"notes": ["By their coarse meshes of k-points, the list's energies can be several meV off.", "The crystal lies 24 meV per atom above another structure of this formula, one built by analogy with a form of TaFeSi, in space group Pnma.", "Spins are opposed in 2/3 of the Mn–Mn pairs at 2.79 Å and in none at 3.52 Å. The spins form alternating (100) layers, 1.4 to 2.8 Å apart.", "This is the lowest state found from 11 collinear starts. The list's distances and energies, per Mn, are from rougher runs with fewer k-points, on the structure relaxed from parallel spins. With the two compared states relaxed and with the full k-points, this state lies 138 meV per Mn below parallel spins. The list leaves out further states, from −58 up.", "By our own fit to the orders' energies, the couplings compete. So a non-collinear order, which this search leaves out, may be lower.", "In its magnetic order, a distortion shifts atoms by up to 0.02 Å, which is averaged out in the structure that is given."]}}